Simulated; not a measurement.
{"formula": "C6H8ClN3O2", "space_group": "P2_1/c", "property": "Bader charges", "method": {"name": "r²SCAN+rVV10, with Bader's analysis of the density", "program": "our DFT code", "known_error": "In our tests on over 100 crystals, our DFT code's and VASP's mean charges of an element differed by 0.01 e in the median, and by about 0.3 e at most, in perchlorates, where our DFT code's match a calculation with all the electrons."}, "notes": ["Sites are numbered by element in the order of the structure's list, and are given only where an element's atoms differ by 0.05 e or more.", "A Bader charge is not an oxidation state: in a salt it's usually smaller, and in an alloy it also counts how the atoms share the space.", "Our own script averages the atoms' charges, and gives any maximum of the density on a bond between two like atoms of a non-metal or metalloid to those atoms.", "The remaining notes are on the crystal's structure and ground state.", "In a crystal of molecules, the gap in r²SCAN+rVV10 was typically 35 to 45% narrower than by G₀W₀ in our tests."], "structure": {"cell": {"a": 11.888, "b": 10.669, "c": 6.019, "beta": 97.1}, "sites": [["C", "4e", 0.0591, 0.0827, 0.2555], ["C", "4e", 0.1324, 0.5297, 0.7704], ["C", "4e", 0.1846, 0.7222, 0.7942], ["C", "4e", 0.2812, 0.6507, 0.7881], ["C", "4e", 0.3134, 0.0848, 0.2418], ["C", "4e", 0.3503, 0.0913, 0.0107], ["H", "4e", 0.0264, 0.552, 0.2253], ["H", "4e", 0.0575, 0.1302, 0.0943], ["H", "4e", 0.0855, 0.1511, 0.3866], ["H", "4e", 0.1804, 0.677, 0.3059], ["H", "4e", 0.2607, 0.165, 0.2712], ["H", "4e", 0.389, 0.0856, 0.3646], ["H", "4e", 0.4015, 0.0115, 0.9739], ["H", "4e", 0.3968, 0.1775, 0.9919], ["O", "4e", 0.407, 0.6916, 0.3038], ["O", "4e", 0.4718, 0.6169, 0.8192], ["N", "4e", 0.0935, 0.6469, 0.7843], ["N", "4e", 0.2467, 0.5269, 0.7735], ["N", "4e", 0.3929, 0.6931, 0.8045], ["Cl", "4e", 0.2295, 0.0914, 0.7964]], "relaxed_in": "r²SCAN+rVV10", "starting_structure": "a measured one from the Crystallography Open Database"}, "values": {"mean_charges_e": {"C": 0.48, "H": 0.1, "O": -0.51, "N": -0.76, "Cl": -0.32}, "charges_of_unlike_sites_e": {"C1": -0.01, "C2": 1.04, "C3": 0.59, "C4": 0.8, "C5": 0.35, "C6": 0.1, "H1": 0.06, "H2": 0.08, "H3": 0.07, "H4": 0.12, "H5": 0.08, "H6": 0.13, "H7": 0.11, "H8": 0.11, "N1": -1.22, "N2": -1.31, "N3": 0.25}, "mean_basin_volumes_Å3": {"C": 8.1, "H": 5.7, "O": 15.7, "N": 11.4, "Cl": 29.1}}, "ground_state": {"method": "r²SCAN+rVV10", "program": "our DFT code", "energy_above_hull_meV_per_atom": 409, "magnetic_order": "none"}, "notes_on_the_results": {"notes": ["The remaining notes are on the crystal's structure and ground state.", "Its volume ends 9% smaller than in the measured structure from which it began. The calculation leaves out thermal and zero-point expansion."]}, "run_times": {"this_property": ["Our DFT code, r²SCAN+rVV10 single point with Bader charges (80 atoms, 54 k-points): 46 s on 16 vCPUs (Intel Xeon)."]}}